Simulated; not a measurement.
{"formula": "Ti2MnPt3", "space_group": "P4/mmm", "property": "magnetocrystalline anisotropy and orbital moments", "method": {"name": "r²SCAN with spin–orbit coupling, in the projected form, by second variation, summed by tetrahedra", "program": "dft", "known_error": "On 20 ferromagnetic metals in our tests, given their measured structures and orders, it had the measured easy direction for 16 and the anisotropy constant within a factor of two for 10, but another order can reverse its sign. r²SCAN has no unique form for spins that can tilt. On 60 random magnets with small cells, in the DFT code but with smearing, older PAW data and coarser k-meshes, the spin–orbit part in its multicollinear form, which we trust less, differed from the projected form's by a median of 21%, and had the other sign for 6. In the projected form, second variation came within 10% of self-consistent runs for 56 of the 58 of those that had both."}, "notes": ["In the calculated order, spins are opposed in all of the Mn–Mn pairs at 2.82 Å and in none at 3.99 Å. The real crystal's pattern can be another.", "With so heavy an element, second variation can be a third off a self-consistent result.", "The anisotropy is for 0 K, and includes the dipolar energy. We haven't tested the orbital moments against measurements.", "An element's sites are numbered as they come in the structure.", "The remaining notes are on the crystal's structure and ground state.", "r²SCAN can give a metal moments that are too large, or that the real one lacks, and can choose the wrong order."], "caution": "The crystal's structure or ground state is in some doubt; see the notes after the results.", "values": {"anisotropy_constant_MJ_per_m3": -0.79, "anisotropy_energy_meV_per_magnetic_atom": -0.45, "easy_plane_at_right_angles_to": "c", "direction_is_clear_of_the_k_point_error": true, "spin_magnetisation_T": 0.17, "orbital_moments_μB": {"spins along c": {"Ti": 0.004, "Mn": 0.02, "Pt1": 0.001}, "spins along a": {"Ti": 0.008, "Mn": 0.016, "Pt1": 0.009}}}, "structure": {"cell": {"a": 2.822, "c": 11.419}, "sites": [["Ti", "2g", 0, 0, 0.3306], ["Mn", "1a", 0, 0, 0], ["Pt", "1d", 0.5, 0.5, 0.5], ["Pt", "2h", 0.5, 0.5, 0.165]], "relaxed_in": "r²SCAN", "starting_structure": "a calculated one from the Alexandria database"}, "ground_state": {"method": "r²SCAN", "program": "dft", "energy_above_hull_meV_per_atom": 9, "magnetic_order": "ferrimagnetic", "kind_of_order_is_decided_in_this_method": false}, "notes_on_the_results": {"notes": ["Spin–orbit coupling is added to the collinear state by second variation. In r²SCAN the spin moments within atomic spheres are Ti 0.70 and 0.42; Mn ±4.06 μB. The magnetic atoms are taken to be those of Mn.", "The spins lie in the plane at right angles to c. Along c they cost 0.45 meV per magnetic atom more, so K = −0.79 MJ/m³, to within about 0.05 from the k-points and how they are summed.", "In meV per magnetic atom, the energy along a less that along c is made of −0.52 from spin–orbit coupling in second variation with smearing, +0.00 from removing the smearing and +0.07 from the dipolar fields between the atoms (without a sample's shape). Half the change in each element's spin–orbit energy is Ti +0.01, Mn −0.07, Pt −0.53. That splits what two elements cause together equally between them, and would add up to the first part if second order were exact.", "Orbital moments are means over a site's atoms, projected on orthogonalised (Löwdin) atomic orbitals, in second variation, and positive where parallel to the atom's spin.", "The anisotropy field 2|K|/M would be 11.7 T, but no field, magnetic hardness or energy product is given as a value where μ₀M is under 0.2 T.", "The dipolar part is summed over the spin density of the run without spin–orbit coupling. It leaves out each atom's field on itself, taking an atom to be all the points that lie nearest to it.", "In its projected form, r²SCAN sees the spin density only along the direction that is being tested, so a tilt of the spins away from that direction has no exchange field.", "The finest k-mesh has 5,400 points. The directions' energies are summed on it by tetrahedra, which have no smearing but converge more slowly with the k-mesh. The density, the spin and orbital moments and the elements' shares have a Gaussian smearing of 0.1 eV. The PAW data and the cutoff, of 627 eV, are the defaults of the DFT code.", "The remaining notes are on the crystal's structure and ground state.", "The magnetic order is undecided, since the lowest states are too close to rank with confidence."]}, "run_times": {"this_property": ["r²SCAN single point (12 atoms, 200 k-points, spin-polarised): 46 s on 4 vCPUs (Intel Xeon).", "NumPy and SciPy, dipolar sum over the spin density: 16 s on 4 vCPUs (Intel Xeon).", "r²SCAN single point with force-theorem magnetic anisotropy, continued from the converged state, 3 runs (12 atoms, 200 k-points, spin-polarised): from 2.1 min to 14 min (5,400-point k-mesh for the non-self-consistent bands) on 4 vCPUs (Intel Xeon), summing to 22 min.", "Together these used 91 vCPU-minutes."]}}